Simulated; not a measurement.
{"formula": "PdInSb", "space_group": "F-43m", "property": "orbital make-up of the electronic states", "method": {"name": "r²SCAN, with Löwdin's projections of the states", "program": "our DFT code", "known_error": "In our tests on 61 crystals, our DFT code and VASP agreed within 0.05 eV on a centre and 1 point on a share nine times in ten, but another choice of orbitals often changes a share by 10 to 60% of itself, and typically moves a centre by 0.1 eV, or by 0.3 for an early metal's d and 0.7 for a metal's p."}, "notes": ["Our DFT code projects the states on free atoms' orbitals, made orthogonal by Löwdin's method, and our own script averages over energy, so counts and shares are approximate.", "A shell's centre is the mean energy of the middle 80% of its filled states, over all its element's atoms, and its marks are the means around their 10% and 90% points. Its count includes its share of the bonds, so a formally empty shell has one too.", "Energies are from the Fermi level, and states are counted down to −12 eV, or −17 for In 5s, In 5p, Sb 5s and Sb 5p. A shell may have gaps between its marks, so its centre is a mean and needn't be a level. Weight in a distant band can pull a mark far out, and the centre too.", "Densities of states are of both spins, and are converged to about 5%, except beside narrow peaks and in dips. Those at the Fermi level are averaged over about 0.1 eV, so beside a steep edge they take in its tail.", "The rest of the states lies in shells that aren't named, such as most elements' outer s, or in no orbital, as between the atoms. Most metals' empty p shells aren't projected on, so their neighbours' counts and shares take in part of that weight.", "These states are calculated without spin–orbit coupling, which would split In 5p and Sb 5p."], "structure": {"cell": {"a": 6.474}, "sites": [["Pd", "4a", 0, 0, 0], ["In", "4c", 0.25, 0.25, 0.25], ["Sb", "4d", 0.75, 0.75, 0.75]], "relaxed_in": "r²SCAN", "starting_structure": "a calculated one from the Open Quantum Materials Database"}, "values": {"filled_shells": {"Pd 4d": {"electrons_per_atom": 9.3, "centre_eV": -3.7, "lower_mark_eV": -5.2, "upper_mark_eV": -2.2}, "In 5s": {"electrons_per_atom": 1.2, "centre_eV": -5.76, "lower_mark_eV": -8.6, "upper_mark_eV": -1.3}, "In 5p": {"electrons_per_atom": 1.8, "centre_eV": null, "lower_mark_eV": null, "upper_mark_eV": -1.0}, "Sb 5s": {"electrons_per_atom": 1.6, "centre_eV": -9.59, "lower_mark_eV": -11.2, "upper_mark_eV": -3.0}, "Sb 5p": {"electrons_per_atom": 3.3, "centre_eV": -3.63, "lower_mark_eV": -6.7, "upper_mark_eV": -0.8}}, "states_at_the_fermi_level_per_eV_per_atom": 0.32, "mean_states_per_eV_per_atom_in_ranges_from_the_fermi_level": {"−1.5 to 0 eV": 0.37, "−0.3 to 0 eV": 0.32, "0 to 0.3 eV": 0.32, "0 to 1.5 eV": 0.42}, "shares_at_the_fermi_level_percent": {"Sb 5p": 35, "Pd 4d": 22, "In 5s": 16, "In 5p": 16, "Sb 5s": 6, "the rest": 5}, "states_at_the_fermi_level_per_eV_per_atom_of_its_element": {"Pd 4d": 0.21, "In 5s": 0.16, "In 5p": 0.15, "Sb 5s": 0.058, "Sb 5p": 0.34}}, "ground_state": {"method": "r²SCAN", "program": "our DFT code", "energy_above_hull_meV_per_atom": 34, "magnetic_order": "none"}, "notes_on_the_results": {"notes": ["Part of In 5p lies far down, among the s bands, which pull its lower mark down to −10.4 eV, and can pull its centre too, which comes out at −4.18 eV, so neither is given as a value.", "Within 1.5 eV of the Fermi level the density of states, per eV and atom and averaged over about 0.1 eV, is highest (0.57) at +0.90 eV. Within 1.5 eV of the Fermi level it is lowest (0.25) at the upper end of that range."]}, "run_times": {"this_property": ["Our DFT code, r²SCAN single point with density of states (3 atoms, 10×10×10 k-mesh, 18×18×18 k-mesh for the density of states): 17 s on 4 vCPUs (AMD EPYC)."]}}